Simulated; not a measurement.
{"film": "amorphous Al₂O₃", "gas": "H₂", "method": "Plane-wave PAW DFT in VASP 6.6.1, at Γ, in fixed periodic cells with one neutral molecule or atom of the gas. The learned potential PET-MAD-S 1.6, with D3, proposed the sites and paths, and chose the optimiser's steps. Any structure here was then relaxed on r²SCAN+rVV10's own forces, with a cutoff of 400 eV and VASP's standard PAW datasets for most non-metals. Those settings also gave the vibrations, and leave multiple bonds such as N₂'s about 1% too long. Energies are single points at those structures, with more accurate datasets and a cutoff of 600 eV, in r²SCAN+rVV10, rev-vdW-DF2, PBE0-D3(BJ) and r²SCAN. The last lacks long-range dispersion, and any of them may prefer another site or path than the first's. Spin is assumed to be absent. Energies have no zero-point or thermal term, unless they say so.", "cells": "The film is modelled by 6 periodic cells, with no surface, which were chosen from 8 for a low energy and a wide gap. First the learned potential PET-MAD-S 1.6 quenched them from the melt at a median of about 60 K/ps, with springs to keep hot anions from pairing. r²SCAN, in an earlier build of our DFT code, then aged each by keeping whichever of over 100 local disturbances lowered it, and r²SCAN+rVV10 relaxed it to zero stress. This case tried 5 of them, with their atoms relaxed again in VASP.", "check_against_measurements": "This case has no verdict of its own. r²SCAN+rVV10's medians, with zero-point energy, were compared with measurements by marks that were set beforehand. Plain, melt-quenched amorphous SiO₂ passes, against silica glass. For He, Ne, H₂, O₂, Ar and N₂ the barriers to diffusion are off by 0.11 eV (14%) on average, and the permeabilities, at 200 to 1,000 °C, by a factor of 5. With Kr too, the permeabilities' activation energies are off by 0.16 eV (19%). Ar's barriers are too high, and O₂'s and N₂'s too low. SiO₂ of ordinary density that was built by bond switching is too open: its permeabilities are about 30 times too high, and their activation energies just miss their mark of 25%. A looser set of four barriers to diffusion, whose real films may differ from these cells, is off by 44%, and misses its mark of 35%. He's in amorphous ZrSiO₄ is within 1%, and water's is too low by under 10% in SiO₂ and by about a quarter in porous SiCOH, but H₂'s in hydrogenated carbon is six times too high. Against membranes that probably have pores or defects, with no mark, the activation energies of He and H₂ in SiC:H are six to eight times too high, and in the most methylated SiCOH, He's is about 20% too high and CO₂'s a third of the measured one. So a deposited film may pass a gas far more easily than these cells do.", "known_errors": "These are of the barrier to permeation in r²SCAN+rVV10, with percentages of the values' mean size. A case's cells scatter by 0.42 eV (37%) on average, as a standard deviation, so a median of five is itself rough. In cells of 22 films, nearly all of light elements, eight k-points or single points in a second code (our DFT code) each moved it by under 0.01 eV (under 1%) on average. Relaxing at the final settings moved it by 0.02 eV (1%), mostly through one cell that fell by a fifth. In the learned potential, eight copies of the cell with one molecule lowered it by 0.04 eV (3%) on average, and by up to 0.12 eV, in the 20 that converged. A harder search from another seed gave the same value, to 0.03 eV, in 24 of 28 cells, a lower one in two, a higher one in one, and no path in one. ", "film_alone": {"atoms_in_a_cell": {"Al": 44, "O": 66}, "density_g_per_cm3": 3.18, "median_gap_at_Γ_eV": {"r²SCAN+rVV10": 4.31, "rev-vdW-DF2": 3.71, "PBE0-D3(BJ)": 6.23, "r²SCAN": 4.39}}, "definitions": "A cell's path is the lowest that was found on which the gas can go on without end, in any one direction, through the periodic film. A window is a narrow place between two voids, and a top is a maximum of the energy along a path. The barrier to permeation is the highest top's energy minus the free gas's, and is negative where the whole path lies below that. The barrier to diffusion is that top's energy minus the cell's lowest site's, for a gas that has come to equilibrium among the sites. The gas has to stay whole, with no new covalent bond, though it may bind to a metal's ion, and H₂O, NH₃, HF and H₂ to any cation. Nothing here includes pinholes, cracks, grain boundaries, pores wider than a cell or transport after a reaction, any of which can carry far more in a real film. The potential searched the windows, dropping any hop in which the gas reacts, and it alone shows that a path joins up. DFT converged those of its tops that could be the highest, and their rivals, and then relaxed to both sides of the highest. A ring is a loop of the film's bonds at that top. The gas is followed in straight lines from the top to the minima on both sides, and may cross the smallest ring well before or after the top, which counts only if that ring is still whole. A larger ring is also named if one was found around the gas at the top. A top's lowest vibration is taken for the one along the path, and is left out. The gas's vibrations are harmonic, with the film held. One whose force constant is negative or under 0.05 eV/Å² is listed as soft, and is raised to that wherever it's used. The film's strain energy is that of its atoms as they stand, with the gas taken away, minus the relaxed film's. Two of the film's atoms count as bonded up to 0.33 Å beyond their covalent radii's sum, but not a metal to a metal, Si or Ge, nor two cations that only share an edge. A bond is listed as broken or made only if their distance also changes by more than 0.5 Å.", "cells_with_a_value": 5, "median_barrier_to_permeation_eV": {"r²SCAN+rVV10": 2.03, "rev-vdW-DF2": 2.06, "PBE0-D3(BJ)": 1.92, "r²SCAN": 2.14}, "methods_with_dispersion_agree_on_that": {"on_the_sign": true, "spread_eV": 0.14, "as_a_percent_of_r²SCAN+rVV10's": 7}, "median_barrier_to_diffusion_eV": {"r²SCAN+rVV10": 1.86, "rev-vdW-DF2": 1.85, "PBE0-D3(BJ)": 1.79, "r²SCAN": 1.84}, "r²SCAN+rVV10's_medians_with_the_gas's_zero-point_energy_eV": {"permeation": 2.25, "diffusion": 1.95}, "rough_permeability": {"about": "By transition-state theory at each cell's highest top alone: (kT/h) × (q_top/q_gas) × exp(−E/kT) × L²/(3V) ÷ RT. E is the barrier to permeation with no zero-point energy, L the path's repeat and V the cell's volume. q_top is the partition function of the gas's vibrations there, less the lowest, and q_gas the free ideal gas's in a unit volume, both from the bottoms of their wells. Every method takes r²SCAN+rVV10's vibrations. For a dilute gas, the flux through a film is this times the difference in pressure, divided by the thickness. It leaves out other paths and tops, tunnelling, the film's own motion and any change in the film on heating. It's therefore uncertain by a power of ten at best, and by many where the barrier is high, the film is cold or the cells differ.", "median_log10_of_mol_per_m_s_Pa": {"25 °C": {"r²SCAN+rVV10": -50.8, "rev-vdW-DF2": -51.4, "PBE0-D3(BJ)": -49.0, "r²SCAN": -52.7}, "200 °C": {"r²SCAN+rVV10": -37.1, "rev-vdW-DF2": -37.5, "PBE0-D3(BJ)": -36.0, "r²SCAN": -38.3}, "400 °C": {"r²SCAN+rVV10": -30.2, "rev-vdW-DF2": -30.5, "PBE0-D3(BJ)": -29.4, "r²SCAN": -31.1}}, "r²SCAN+rVV10's_in_each_cell": {"25 °C": [-55.3, -48.6, -41.6, -61.3, -50.8], "200 °C": [-39.8, -35.6, -31.3, -43.7, -37.1], "400 °C": [-32.1, -29.1, -26.1, -34.8, -30.2]}}, "by_cell": {"cell 1": {"search": "The potential tried 74 windows and relaxed 44 hops among 31 sites, in 35,072 force calls. The path repeats after 17.8 Å. DFT was run at 3 of its 7 tops, and at 1 of rival paths.", "highest_top": {"energy_above_the_free_gas_eV": {"r²SCAN+rVV10": 2.27, "rev-vdW-DF2": 2.29, "PBE0-D3(BJ)": 2.16, "r²SCAN": 2.38}, "r²SCAN+rVV10": {"it_is": "a converged saddle", "zero-point_energy_above_the_free_gas's_eV": 0.26, "gas's_wavenumbers_per_cm": [810, 1160, 1250, 1340, 4090], "gas's_bonds_Å": [0.753], "nearest_contacts_Å": "H···Al 1.83, H···O 1.85, H···O 1.86, H···Al 1.96, H···O 2.00, H···O 2.12", "gas's_Bader_charge": -0.1, "from_its_centre_to_the_untouched_film's_nearest_atom_Å": 1.73, "film's_largest_move_Å": "O 0.26", "film's_strain_energy_eV": 0.45, "film's_bonds_changed": "none", "gas's_atoms_from_its_centre_Å": "H 0.36 -0.03 0.09; H -0.36 0.03 -0.09", "film's_atoms_within_4_Å_of_that_centre": "Al 0.37 -0.66 -1.62; O 0.99 1.67 0.45; O -1.35 0.16 1.48; Al -0.96 -1.47 1.01; O -0.34 -2.02 -0.63; O -0.34 1.03 -1.99; O 1.98 -0.52 -0.97; Al -0.21 2.35 -0.71; Al -0.20 1.60 2.01; Al 2.53 0.85 0.00; O -1.89 2.41 -0.14; O -0.25 -2.31 2.41; O 3.05 0.32 1.56; O 0.15 -1.40 -3.22; O 1.11 1.25 3.10; O -2.29 -2.64 0.96; Al -2.97 0.60 2.23; O -0.54 3.37 1.66; Al -1.06 -3.59 -1.25; O -1.60 1.69 3.24"}}, "barrier_to_diffusion_eV": {"r²SCAN+rVV10": 2.19, "rev-vdW-DF2": 2.14, "PBE0-D3(BJ)": 2.13, "r²SCAN": 2.18}, "the_step_across_that_top_in_r²SCAN+rVV10": {"gas's_move_Å": 5.0, "film's_largest_move_Å": 0.1, "smallest_ring_found_that_the_gas_passes_through": "Al₄O₄", "top_above_the_minima_on_its_two_sides,_at_the_relaxations'_settings_eV": [2.05, 2.19]}}, "cell 2": {"search": "The potential tried 71 windows and relaxed 20 hops among 36 sites, in 20,370 force calls. The path repeats after 15.2 Å. DFT was run at 1 of its 10 tops, and at 0 of rival paths.", "highest_top": {"energy_above_the_free_gas_eV": {"r²SCAN+rVV10": 1.91, "rev-vdW-DF2": 2.06, "PBE0-D3(BJ)": 1.75, "r²SCAN": 2.01}, "r²SCAN+rVV10": {"it_is": "a converged saddle", "zero-point_energy_above_the_free_gas's_eV": 0.22, "gas's_wavenumbers_per_cm": [730, 760, 920, 1130, 4480], "gas's_bonds_Å": [0.732], "nearest_contacts_Å": "H···O 1.95, H···O 2.04, H···O 2.10, H···O 2.12, H···O 2.20, H···Al 2.29", "gas's_Bader_charge": -0.03, "from_its_centre_to_the_untouched_film's_nearest_atom_Å": 1.83, "film's_largest_move_Å": "O 0.34", "film's_strain_energy_eV": 0.45, "film's_bonds_changed": "none", "gas's_atoms_from_its_centre_Å": "H -0.31 0.00 -0.19; H 0.31 0.00 0.19", "film's_atoms_within_4_Å_of_that_centre": "O 1.35 1.59 -0.25; O 0.18 -1.45 -1.54; O -0.94 -1.56 1.23; O -1.38 1.56 0.72; Al 0.21 -2.28 0.08; O 0.40 0.69 2.20; Al -1.39 0.13 1.89; Al 1.09 0.93 -1.90; Al 0.26 2.21 1.15; O 1.97 -1.85 -0.08; O -0.46 0.71 -2.68; Al -1.18 -1.11 -2.59; Al 1.94 -1.87 -1.88; O 2.17 -0.27 -2.75; Al -2.62 2.50 0.02; Al 1.74 0.39 3.24; O -3.26 -0.46 1.76; O 0.91 -3.18 1.74; Al -0.57 -2.67 2.60; O -2.78 -0.28 -2.54; O -1.36 -0.79 3.54; O -2.63 2.30 -1.70; Al 2.11 3.20 -0.72; O 1.85 2.47 -2.42; O 2.39 -1.25 2.85; Al 2.71 -2.55 1.36"}}, "barrier_to_diffusion_eV": {"r²SCAN+rVV10": 1.74, "rev-vdW-DF2": 1.8, "PBE0-D3(BJ)": 1.64, "r²SCAN": 1.72}, "the_step_across_that_top_in_r²SCAN+rVV10": {"gas's_move_Å": 5.4, "film's_largest_move_Å": 0.2, "smallest_ring_found_that_the_gas_passes_through": "Al₅O₅", "top_above_the_minima_on_its_two_sides,_at_the_relaxations'_settings_eV": [1.43, 1.75]}}, "cell 3": {"search": "The potential tried 74 windows and relaxed 55 hops among 30 sites, in 31,507 force calls. The path repeats after 10.4 Å. DFT was run at 4 of its 7 tops, and at 6 of rival paths.", "highest_top": {"energy_above_the_free_gas_eV": {"r²SCAN+rVV10": 1.48, "rev-vdW-DF2": 1.61, "PBE0-D3(BJ)": 1.35, "r²SCAN": 1.57}, "r²SCAN+rVV10": {"it_is": "a converged saddle", "zero-point_energy_above_the_free_gas's_eV": 0.23, "gas's_wavenumbers_per_cm": [540, 900, 1210, 1390, 4010], "gas's_bonds_Å": [0.761], "nearest_contacts_Å": "H···O 1.76, H···Al 1.80, H···O 1.88, H···O 2.08, H···Al 2.13, H···O 2.14", "gas's_Bader_charge": -0.08, "from_its_centre_to_the_untouched_film's_nearest_atom_Å": 1.77, "film's_largest_move_Å": "O 0.29", "film's_strain_energy_eV": 0.38, "film's_bonds_changed": "none", "gas's_atoms_from_its_centre_Å": "H 0.21 -0.30 0.11; H -0.21 0.30 -0.11", "film's_atoms_within_4_Å_of_that_centre": "Al 1.03 0.94 1.12; O -1.40 0.81 -1.31; O 0.80 -0.73 1.84; Al -1.69 -0.93 -1.02; O 0.07 -1.71 -1.41; O 1.03 2.03 -0.34; O -1.48 -2.02 0.44; Al -0.14 1.96 -1.74; O -0.10 1.98 2.00; Al 0.04 -2.97 -0.08; Al -0.44 -1.54 2.85; O -2.52 1.03 1.92; O 2.55 0.89 1.99; O -3.44 -0.50 -0.39; Al 0.99 -1.83 -2.88; Al -3.47 1.11 0.37; Al -1.30 1.42 3.22; O 0.96 1.85 -3.13; O 1.85 -3.34 -0.24; Al 2.06 -0.50 3.19; Al -0.52 3.56 1.42; O -2.32 -1.96 -2.41; O -0.89 -0.16 3.83"}}, "barrier_to_diffusion_eV": {"r²SCAN+rVV10": 1.53, "rev-vdW-DF2": 1.59, "PBE0-D3(BJ)": 1.46, "r²SCAN": 1.51}, "the_step_across_that_top_in_r²SCAN+rVV10": {"gas's_move_Å": 3.5, "film's_largest_move_Å": 0.5, "smallest_ring_found_that_the_gas_passes_through": "Al₅O₅", "top_above_the_minima_on_its_two_sides,_at_the_relaxations'_settings_eV": [0.31, 1.55]}}, "cell 4": {"search": "The potential tried 74 windows and relaxed 79 hops among 40 sites, in 53,352 force calls. The path repeats after 10.8 Å. DFT was run at 4 of its 7 tops, and at 7 of rival paths.", "highest_top": {"energy_above_the_free_gas_eV": {"r²SCAN+rVV10": 2.64, "rev-vdW-DF2": 2.65, "PBE0-D3(BJ)": 2.51, "r²SCAN": 2.75}, "r²SCAN+rVV10": {"it_is": "a converged saddle", "zero-point_energy_above_the_free_gas's_eV": 0.23, "gas's_wavenumbers_per_cm": [670, 830, 920, 1350, 4380], "gas's_bonds_Å": [0.737], "nearest_contacts_Å": "H···Al 1.91, H···O 1.96, H···O 2.12, H···O 2.12, H···O 2.13, H···Al 2.18", "gas's_Bader_charge": -0.06, "from_its_centre_to_the_untouched_film's_nearest_atom_Å": 1.62, "film's_largest_move_Å": "O 0.52", "film's_strain_energy_eV": 0.84, "film's_bonds_changed": "none", "gas's_atoms_from_its_centre_Å": "H -0.18 -0.07 0.31; H 0.18 0.07 -0.31", "film's_atoms_within_4_Å_of_that_centre": "Al 0.33 -1.89 0.06; O 0.24 1.87 0.44; O -1.16 -1.37 -1.13; O 1.63 -0.91 1.02; Al 1.61 0.94 1.33; Al -2.20 -0.91 0.31; Al -1.09 0.01 -2.19; O 0.70 0.34 -2.35; O -1.05 -1.79 1.36; Al -1.13 1.73 1.65; O -2.43 0.62 1.11; O 0.23 0.98 2.58; O 1.44 -2.10 -1.40; O -2.11 1.26 -1.65; Al 1.15 2.04 -2.46; Al 1.77 -1.10 -2.77; O 2.94 1.85 0.26; Al 0.26 3.58 0.14; O 0.51 -3.70 0.13; O 1.38 3.33 -1.34; Al 3.22 -1.59 1.48"}}, "barrier_to_diffusion_eV": {"r²SCAN+rVV10": 2.64, "rev-vdW-DF2": 2.59, "PBE0-D3(BJ)": 2.56, "r²SCAN": 2.62}, "the_step_across_that_top_in_r²SCAN+rVV10": {"gas's_move_Å": 4.7, "film's_largest_move_Å": 0.2, "smallest_ring_found_that_the_gas_passes_through": "Al₄O₄", "larger_ring_found_around_the_gas_at_the_top": "Al₆O₆", "top_above_the_minima_on_its_two_sides,_at_the_relaxations'_settings_eV": [0.37, 2.03]}}, "cell 5": {"search": "The potential tried 72 windows and relaxed 49 hops among 43 sites, in 36,651 force calls. The path repeats after 10.5 Å. DFT was run at 3 of its 8 tops, and at 3 of rival paths.", "highest_top": {"energy_above_the_free_gas_eV": {"r²SCAN+rVV10": 2.03, "rev-vdW-DF2": 2.06, "PBE0-D3(BJ)": 1.92, "r²SCAN": 2.14}, "r²SCAN+rVV10": {"it_is": "a converged saddle", "zero-point_energy_above_the_free_gas's_eV": 0.22, "gas's_wavenumbers_per_cm": [650, 820, 1000, 1220, 4320], "gas's_bonds_Å": [0.74], "nearest_contacts_Å": "H···O 1.99, H···O 2.00, H···Al 2.02, H···O 2.14, H···O 2.23, H···Al 2.29", "gas's_Bader_charge": -0.07, "from_its_centre_to_the_untouched_film's_nearest_atom_Å": 1.88, "film's_largest_move_Å": "O 0.24", "film's_strain_energy_eV": 0.45, "film's_bonds_changed": "none", "gas's_atoms_from_its_centre_Å": "H -0.07 0.28 -0.23; H 0.07 -0.28 0.23", "film's_atoms_within_4_Å_of_that_centre": "Al -1.11 -1.34 -1.01; O -2.06 0.08 -0.33; O 1.98 0.68 0.33; O -0.31 -0.02 2.17; O 0.53 -1.19 -1.79; Al 1.93 -0.23 -1.23; Al -1.73 0.79 1.33; Al 1.49 0.15 1.97; O -1.12 2.35 0.81; O -0.89 -2.59 0.19; Al 2.24 2.34 -0.35; Al -0.81 3.17 -0.67; O 0.86 2.87 -1.47; O 2.58 1.21 -2.11; Al -3.10 1.31 -1.19; O 2.89 -1.74 -1.17; O -0.47 0.45 -3.52; O 2.37 -1.30 2.45; O -2.10 -2.29 -2.16; Al -0.25 -3.49 1.46; O 1.98 1.57 2.95; O -2.16 2.74 -1.74; Al 1.75 -2.62 -2.32; Al -0.79 -0.91 3.76; O 1.67 3.46 0.92; O -3.43 0.58 1.98"}}, "barrier_to_diffusion_eV": {"r²SCAN+rVV10": 1.86, "rev-vdW-DF2": 1.85, "PBE0-D3(BJ)": 1.79, "r²SCAN": 1.84}, "the_step_across_that_top_in_r²SCAN+rVV10": {"gas's_move_Å": 3.7, "film's_largest_move_Å": 0.2, "smallest_ring_found_that_the_gas_passes_through": "Al₄O₄", "top_above_the_minima_on_its_two_sides,_at_the_relaxations'_settings_eV": [1.35, 1.37]}}}, "run_times": ["r²SCAN+rVV10 relaxation and vibrations of the free gas, in VASP (2 atoms): 198 s on 16 vCPUs (AMD EPYC).", "single points in r²SCAN+rVV10, then rev-vdW-DF2, then r²SCAN, then PBE0-D3(BJ), in VASP, 16 runs (2 to 112 atoms): 162 to 1,920 s each on 16 vCPUs (AMD EPYC, Intel Xeon).", "r²SCAN+rVV10 relaxation of the film alone, in VASP, 6 runs (110 atoms): 95 to 223 s each on 16 vCPUs (AMD EPYC, Intel Xeon).", "the search for sites and paths with the learned potential PET-MAD-S 1.6, 5 runs (112 atoms): 4,169 to 8,005 s each on 16 vCPUs (AMD EPYC, Intel Xeon).", "r²SCAN+rVV10 relaxation of the gas at a site, in VASP, 14 runs (112 atoms): 113 to 249 s each on 16 vCPUs (AMD EPYC, Intel Xeon).", "r²SCAN+rVV10 search for the saddle at a top, in VASP, 32 runs (112 atoms): 195 to 1,198 s each on 16 vCPUs (AMD EPYC, Intel Xeon).", "r²SCAN+rVV10 relaxations from both sides of the highest top, in VASP, 5 runs (112 atoms): 761 to 1,249 s each on 16 vCPUs (AMD EPYC, Intel Xeon).", "single points in r²SCAN+rVV10, in VASP, 10 runs (110 atoms): 162 to 243 s each on 16 vCPUs (AMD EPYC, Intel Xeon).", "r²SCAN+rVV10 vibrations of the gas in the held film, in VASP, 10 runs (112 atoms): 346 to 691 s each on 16 vCPUs (AMD EPYC, Intel Xeon)."]}